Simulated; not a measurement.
{"formula": "HgTe", "space_group": "F-43m", "property": "dilute substitutional solute", "of": {"solute": "Si"}, "method": {"name": "r²SCAN+rVV10 supercell, relaxed in a fixed cell and corrected for its strain", "program": "dft", "known_error": "In pure non-magnetic metals, plain r²SCAN missed 22 measured heats of solution by 0.13 eV on average and up to 0.5, 32 changes of volume by 0.6 Å³ and up to 3.8, with transition metals' the worst, and 18 bindings with a vacancy by 0.07 eV and up to 0.2, and all three heats at saturation were 0.3 to 0.7 eV too high; no compound was checked."}, "notes": ["One atom of Si took the place of one of Te or Hg in a supercell of 54 atoms that repeats every 13.8 Å, and the atoms were relaxed in the fixed cell. Each of two unlike sites was calculated.", "No site between the atoms was calculated. Each relaxation kept its starting symmetry, so a lower form with less would have been missed. Zero-point motion and the entropy of vibrations are left out.", "The values leave out spin–orbit coupling."], "caution": "Some of these results are doubtful; see the notes after them.", "structure": {"cell": {"a": 6.526}, "sites": [["Hg", "4a", 0, 0, 0], ["Te", "4c", 0.25, 0.25, 0.25]], "relaxed_in": "r²SCAN+rVV10", "starting_structure": "a measured one from the Crystallography Open Database"}, "values": {"heat_of_solution_from_its_element_eV": null, "heat_of_solution_at_saturation_eV": null, "change_of_volume_Å3_per_solute_atom": null}, "ground_state": {"method": "r²SCAN+rVV10", "program": "dft", "energy_above_hull_meV_per_atom": 0, "magnetic_order": "none"}, "notes_on_the_results": {"notes": ["With the Si on Hg, a check fails. The electrons or holes that it frees crowd the bands of so small a supercell, which can make its energy far too high. So the numbers below are only as calculated, and none counts as a value.", "Its heat of solution on Te is 1.56 eV, counted from Si (space group Fd-3m). That is for the growth of the host that favours the solute most, with a chemical potential, counted from the element at 0 K, of −0.32 eV for Te, in equilibrium with elemental Hg. It would be 1.61 eV on Hg, in the growth that favours each. None of the compounds of Si that were calculated would form first in that growth, so the heat at saturation is the same. The higher that is, the less dissolves.", "Relaxing moves the nearest atoms: 4 Hg by 0.36 Å inwards on average. By the cell's stress and the host's bulk modulus, each atom of Si would shrink the crystal by 23.3 Å³, or 67% of a mean atom's volume. For the fixed cell's strain, 0.03 eV has been taken off its energy there. For so large a misfit, larger cells changed the heats by up to 0.2 eV in our tests. No moment was put on the solute.", "Only the neutral solute was calculated. The host's bands only touch or overlap slightly, so the real crystal may have a gap, and a charged solute may then cost less.", "The remaining notes are on the crystal's structure and ground state.", "The ground state's bands, in r²SCAN+rVV10, touch or overlap only slightly, and that functional can close a real gap."]}, "run_times": {"this_property": ["Choice of a supercell: 4 s on 16 vCPUs (AMD EPYC).", "r²SCAN+rVV10 single point, 3 runs (2 atoms, 15×15×15 k-mesh): 7 to 9 s each on 4 vCPUs (AMD EPYC), summing to 23 s.", "r²SCAN+rVV10 single point, 3 runs (54 atoms, 5×5×5 k-mesh): 92 s to 2.0 min each on 16 vCPUs (AMD EPYC), summing to 5.3 min.", "r²SCAN+rVV10 relaxation in a fixed cell, 4 runs (54 atoms, 2×2×2 k-mesh): from 25 s (3 steps) to 53 s (7 steps) on 16 vCPUs (AMD EPYC), summing to 2.3 min.", "Together these used 2.1 vCPU-hours.", "Its runs, timed or not, include those on the perfect crystal, but not any shared ones behind its elements' energies and its competing phases."]}}